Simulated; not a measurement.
{"property": "migration barrier of a dopant or an impurity", "host": "ZnS", "host_structure": "zinc-blende", "guest": "V", "defect": "interstitial V", "charge": 2, "unpaired_electrons": 3, "choice_of_charge": "A rough first look in r²SCAN tried the charges +4, +3, +2, +1 and 0. This one was taken as the lowest of those over part of the gap. It needn't be the stable one at a given Fermi level.", "definition": "The highest point of the lowest path that was found on which the guest can travel without end in at least one direction, counted from the defect's lowest form (a form is a relaxed local minimum), at a fixed charge and spin. As for diffusion in equilibrium, the path needn't pass through that form, though a guest that starts there has to get out of it first. The guest may take a host atom's site while that atom stays beside it (within 3.3 Å for the lowest form, unless the path has a lower one, and about 4.7 Å on the way, or 0.3 Å more in the larger cell). It leaves out the energy to form the defect, and any trapping at others.", "method": "Plane-wave PAW DFT in our DFT code, on the host's r²SCAN lattice, with the supercell fixed and all atoms free. Forms were relaxed from many starts and joined by climbing-image elastic bands, in r²SCAN at 420 eV, in 64 sites with 2×2×2 k-points. The search then went on from its low forms and hops in 216 sites with one mean-value k-point. In all it took 146 relaxations and 85 bands in r²SCAN. r²SCAN's barrier is from single points on the deciding structures, at 520 eV with 2×2×2 k-points. HSE06's adds to each of those the change from r²SCAN to HSE06 in the 64-site cell, where both relaxed the forms and the bands. HSE06 had no search of its own. The number of unpaired electrons was held, and a path on which it changes could be lower. A charged cell has a uniform background, and no correction, which would nearly cancel in a barrier. There is no zero-point, thermal, spin–orbit or added dispersion term.", "known_errors": "Against measured barriers of interstitials, r²SCAN missed 13 in covalent semiconductors, mostly silicon, by 0.11 eV on average (at worst 0.75 too low); 5 of H, Li and He in TiO₂, SnO₂ and In₂O₃ by 0.42 eV on average (at worst 1.15 too low); and 10 loosely measured ones, most in nitrides, by 0.43 eV on average (at worst 1.15 too low). HSE06 did about as well. None was of a halogen or in HfO₂, ZrO₂ or Al₂O₃, and a measured barrier can include trapping or be along a harder direction. The search can miss a lower form or path. A second one, with other random starts and twice the effort, moved 3 of 97 barriers by over 0.1 eV. VASP, on the same structures, came within 0.02 eV of 18 r²SCAN barriers of closed-shell defects in hosts with a gap, on average, and 0.11 at worst.", "doubts": ["Some of these results are doubtful; see the notes after them."], "migration_barrier_eV": {"r2SCAN": 1.64, "HSE06": 1.64}, "r2SCAN_barrier_is_for_travel": "in all three dimensions", "directions": {"about": "These are r²SCAN's as relaxed, and those by extent count from form A. Directions and planes are in the conventional cell, and stand for their equivalents, which together may span more dimensions than one path does. All but the lowest had a lighter search, and so are upper bounds.", "r2SCAN_barriers_by_extent_of_travel_eV": {"in all three dimensions": 1.64}}, "path": {"about": "Structures and energies here are r²SCAN's as relaxed, before the final single points, and energies count from form A. A letter stands for all of a form's copies by symmetry, and a hop may be taken either way. Up to five of the lowest forms are listed, with those on the path. Other atoms than those named may lie well off their sites.", "forms": {"A": {"r2SCAN_energy_eV": 0.0, "is": "V between the sites. Nearest to the guest are 6 S at 2.61 Å and 4 Zn at 2.64 to 2.65 Å."}, "B": {"r2SCAN_energy_eV": 0.81, "is": "V between the sites. Nearest to the guest are 4 S at 2.31 to 2.39 Å and 3 Zn at 2.86 Å."}, "C": {"r2SCAN_energy_eV": 0.95, "is": "V on a site of Zn, with a displaced Zn atom 2.9 Å from it. Nearest to the guest are 4 S at 2.37 to 2.47 Å and 1 Zn at 2.86 Å."}, "D": {"r2SCAN_energy_eV": 1.19, "is": "V on a site of Zn, with a displaced Zn atom 2.6 Å from it. Nearest to the guest are 4 S at 2.37 to 2.39 Å and 1 Zn at 2.64 Å."}}, "hops": [{"hop": 1, "between": ["A", "C"], "largest_moves": "Zn by 2.5 Å and V by 2.2 Å", "r2SCAN_energies_along_it_eV": [0.0, 0.29, 0.88, 1.1, 1.34, 1.64, 1.08, 0.95], "is_the_highest": true, "its_moments_or_occupations_change_on_the_way": true}], "a_sequence_of_hops_that_repeats": [1, 1], "at_the_highest_saddle": "Nearest to the guest are 3 S at 2.35 to 2.41 Å."}, "other_spins_with_energies_over_this_lowest_form": [{"unpaired_electrons": 1, "lowest_form_eV": {"r2SCAN_in_the_smaller_cell": 0.88}, "top_of_its_path_eV": {"r2SCAN_in_the_smaller_cell": 2.24}}], "r2SCAN_as_relaxed_by_sites_in_the_supercell_eV": {"64": 1.66, "216": 1.64, "64, for the larger cell's form and saddle": 1.66}, "structures": {"about": "The cells are the host's r²SCAN ones. The atoms are those within 4.5 Å of the guest, in Å from it, as r²SCAN relaxed them. The saddle needn't lie beside the lowest form.", "space_group": "F-43m (216)", "conventional_cell_ang": [[5.389, 0.0, 0.0], [0.0, 5.389, 0.0], [0.0, 0.0, 5.389]], "supercell_ang": [[0.0, -16.167, 0.0], [-16.167, 0.0, 0.0], [0.0, 0.0, -16.167]], "lowest_form": ["V 0.00 0.00 0.00", "S 2.61 0.00 0.00", "S 0.00 -2.61 0.00", "S 0.00 0.00 -2.61", "S 0.00 0.00 2.61", "S -2.61 0.00 0.00", "S 0.00 2.61 0.00", "Zn 1.52 1.53 1.53", "Zn -1.53 -1.53 1.53", "Zn 1.53 -1.53 -1.53", "Zn -1.53 1.53 -1.53", "Zn 4.04 -1.37 1.37", "Zn 1.37 -4.05 1.37", "Zn 1.37 -1.37 4.05", "Zn 4.04 1.37 -1.37", "Zn 1.37 1.37 -4.05", "Zn -4.05 1.37 1.37", "Zn -1.37 1.37 4.05", "Zn 1.37 4.05 -1.37", "Zn -1.37 -4.05 -1.37", "Zn -1.37 4.05 1.37", "Zn -1.37 -1.37 -4.05", "Zn -4.05 -1.37 -1.37"], "highest_saddle": ["V 0.00 0.00 0.00", "S -1.94 -0.88 0.98", "S 0.90 1.94 0.97", "S 1.00 -0.97 -1.97", "Zn -0.48 0.50 -2.97", "S -1.84 1.85 -1.76", "Zn -0.54 -2.22 2.33", "Zn 2.23 0.55 2.32", "Zn 2.35 -2.33 -0.32", "S 0.83 -3.52 0.92", "S 3.55 -0.81 0.92", "S 0.85 -0.83 3.60", "Zn -3.24 -2.21 -0.44", "Zn 2.23 3.25 -0.44", "Zn -0.52 3.25 2.31", "Zn -3.24 0.54 2.32", "Zn -0.54 -2.42 -3.23", "Zn 2.44 0.55 -3.23", "S -1.86 -3.56 -1.77", "S 3.57 1.88 -1.77", "S -1.85 1.87 3.62"]}, "notes_on_the_results": {"doubts": ["By the program's test, r²SCAN's top is a crossing of two electronic states, and not a smooth saddle."]}, "warnings_in_any_run_including_those_set_aside": {"cutoff_below_recommended": "The cutoff of 420 eV is below the recommended 500 eV.", "changed_orbitals": "An atom's p, d or f electrons moved to other orbitals or atoms between two SCF runs.", "neb_electronic_states": "The barrier may be based on energies from two different electronic states.", "band_order_not_read": "Two electronic states cross at the path's highest point.", "neb_end_point": "The last end point is at least 0.554 eV higher than another geometry on the same side of the energy maximum, so the barrier from this end point is underestimated.", "unstable_start": "The SCF energy dropped by 0.491 eV from the starting state, which is more than expected."}, "run_times": ["a first look at one charge, with several r²SCAN relaxations side by side, in our DFT code (65 atoms): 1,283 s on 16 vCPUs (AMD EPYC).", "a stretch of the search, which is many r²SCAN relaxations and elastic bands, in our DFT code, 18 runs (65 atoms): 3,879 to 8,000 s each on 16 vCPUs (AMD EPYC, Intel Xeon).", "r²SCAN single point, in our DFT code, 6 runs (65 atoms): 49 to 93 s each on 16 vCPUs (AMD EPYC, Intel Xeon).", "a stretch of the search, which is many r²SCAN relaxations and elastic bands, in our DFT code, 2 runs (217 atoms): 1,693 to 6,916 s each on 32 vCPUs (AMD EPYC).", "r²SCAN single point, at the higher cutoff and on the finer mesh, in our DFT code, 3 runs (217 atoms): 607 to 827 s each on 16 vCPUs (AMD EPYC).", "r²SCAN single point, at the higher cutoff and on the finer mesh, in our DFT code, 2 runs (217 atoms): 596 to 679 s each on 32 vCPUs (AMD EPYC).", "relaxations in r²SCAN and then in HSE06, in our DFT code (65 atoms): 427 s on 16 vCPUs (AMD EPYC).", "elastic bands in r²SCAN and then in HSE06, with their ends' relaxations, in our DFT code, 2 runs (65 atoms): 1,648 to 2,044 s each on 16 vCPUs (AMD EPYC).", "elastic bands in r²SCAN and then in HSE06, with their ends' relaxations, in our DFT code, 4 runs (65 atoms): 1,142 to 7,642 s each on 32 vCPUs (AMD EPYC, Intel Xeon).", "HSE06 single point, in our DFT code (65 atoms): 806 s on 16 vCPUs (Intel Xeon)."]}